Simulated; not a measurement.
{"material": "amorphous SiO₂/largely crystalline HfO₂ with an oxide layer of 50% Lu and 50% Y", "family": "dipole layers between amorphous silica and largely crystalline hafnia", "design": {"dopant": "Lu", "codopant": "Y", "share": 50}, "added_cations_1e14_per_cm2": {"Lu": 3.63, "Y": 3.63}, "method": "Learned potentials made this structure. NEP89 quenched the two films, and PET-MAD relaxed them, and then, with every mass set to 25 u, melted the middle of the stack at 5000 K, held it at 3200 K for 4.5 ps, cooled it to 1400 K in 9 ps and then to 100 K, and relaxed it. r²SCAN at 500 eV (PAW, Γ point, dipole correction) then relaxed it for up to 12 steps, towards 0.12 eV/Å. Atoms tagged 0 stayed where the potentials put them, and those tagged 2 moved as one body. The undoped stacks' and crystalline oxides' values were calculated beforehand in the DFT code, with the same PAW files. A threshold shift is the vacuum step of a blank, which is the same stack with a layer of HfO₂, less this stack's.", "check_against_measurements": "This method missed its check: for six elements, differences between mean shifts were 0.32 V off, where 0.25 was allowed and predicting no change gives 0.44. That supports a large change's direction, and not its size. The other quantities are unchecked. No measured shift was compared for Lu. Measured with Y alone, in other stacks: −0.14 V for 0.1 nm of its oxide, and −0.22 V for 0.7 nm (Zheng et al., IEEE Transactions on Electron Devices, 2022).", "limits": "There is no silicon channel, gate metal or fixed charge, and the layer was put at the interface by hand. The potentials have no explicit long-range electrostatics. PET-MAD's energies favour large dipoles more than r²SCAN's do, so it probably exaggerates differences between layers. The slab's free faces can set its gap. The melt's height is fixed by an assumed volume for each oxide, which the added thickness mostly repeats.", "note": "This is one small glass. Its step scatters from glass to glass by 0.6 to 1.2 V, depending on the layer, so only the mean of many is a prediction. A state's shares are as the DFT code divides it among the atoms, and another division would give other shares.", "zero_of_the_shifts": "The blank only adds HfO₂ to HfO₂, which should shift nothing, yet its vacuum step lies 0.26 ± 0.05 V from that of the stack with no layer, for an unknown cause. So the zero of these shifts is unsure by about that much, and those from the blank were mostly more negative than the measured ones.", "threshold_shift_of_all_cells_V": {"mean": -0.373, "standard_error": 0.077, "cells": 128, "mean_from_the_stack_with_no_layer": -0.108}, "r2SCAN": {"vacuum_step_hafnia_less_silica_eV": -3.039, "slab_gap_eV": 3.13, "highest_filled_state_shares": {"O": 0.94, "Si": 0.03, "Hf": 0.0, "Y": 0.01, "Lu": 0.02}, "lowest_empty_state_shares": {"O": 0.39, "Si": 0.0, "Hf": 0.61, "Y": 0.0, "Lu": 0.0}, "threshold_shift_V": 1.688, "largest_force_left_eV_per_angstrom": 0.094, "dopants": {"Lu": {"effective_coordination_number": 4.53, "oxygen_bond_angstrom": 2.167, "share_of_its_oxygens_on_Si": 0.71, "share_of_its_oxygens_on_Hf": 0.24}, "Y": {"effective_coordination_number": 4.31, "oxygen_bond_angstrom": 2.212, "share_of_its_oxygens_on_Si": 0.5, "share_of_its_oxygens_on_Hf": 0.56}}, "Si_O_Si_bridges": 37, "oxygens_on_one_Si": 22, "O_O_bonds": 0}, "structure_from_the_learned_potentials": {"cell_angstrom": [10.5, 10.5, 29.0], "elements": "O O O O Si O O Si O Si O Si O O O O O Si Si O O Si Si Si O Si O O O Si O O O Si Si O O O Si O Si O O Si O Si O O Si O O O O O Si O O O O O O Si O Si Si O O O Si O O Si O O Hf O O O O O Hf O Hf Hf O O O Hf Hf O Hf Hf O O Hf Hf O O O O O O O O O Hf O O Hf Hf O O O O O O O Hf O O O Hf Hf Hf O Hf Hf O O O Hf O O O Hf O O O Hf O Hf O Hf O O Y O Y O O O O O Y O Lu O Lu O Lu Lu O O Y", "tags": "11101010110011101010101001111111010100000111000000000001100111001111000111221212221211212222211111112212122121221211212111211122221221122111212211111111111111111111", "positions_angstrom": [[1.914, 5.611, 14.177], [7.82, 8.056, 9.873], [10.213, 4.254, 15.099], [5.884, 2.443, 5.54], [3.769, 9.879, 16.595], [0.564, 1.267, 5.455], [10.31, 9.843, 15.229], [8.22, 1.629, 8.34], [9.083, 5.908, 9.169], [4.337, 5.174, 10.345], [4.979, 0.571, 7.305], [3.121, 4.092, 7.723], [4.169, 0.565, 12.789], [0.558, 9.195, 9.724], [9.78, 10.263, 11.655], [8.508, 2.124, 5.3], [4.38, 5.665, 16.479], [9.2, 8.319, 5.917], [1.563, 8.176, 9.025], [8.0, 7.351, 5.311], [5.383, 0.858, 9.838], [5.835, 0.018, 8.558], [5.004, 4.132, 16.153], [1.862, 1.843, 8.817], [3.276, 1.653, 5.671], [4.448, 7.824, 9.079], [8.316, 2.172, 9.851], [3.447, 4.962, 9.008], [0.532, 4.516, 10.632], [9.731, 4.886, 16.482], [0.746, 1.755, 16.066], [1.178, 6.648, 9.372], [7.012, 6.582, 7.588], [10.415, 5.986, 10.109], [3.934, 6.487, 6.21], [3.058, 8.496, 9.56], [9.583, 1.3, 7.537], [5.411, 6.386, 5.515], [4.66, 1.943, 6.49], [0.157, 7.94, 5.268], [6.974, 6.236, 5.987], [1.97, 10.46, 11.57], [2.675, 2.625, 10.171], [1.091, 0.279, 15.427], [1.915, 0.639, 7.726], [9.534, 1.0, 5.933], [1.792, 3.168, 7.855], [2.84, 7.321, 5.35], [8.152, 7.243, 8.548], [7.395, 0.229, 8.152], [2.162, 9.77, 5.464], [4.149, 7.168, 7.651], [7.429, 4.682, 5.669], [3.195, 5.057, 6.435], [1.643, 8.293, 5.848], [1.885, 0.692, 14.076], [4.878, 6.703, 10.198], [9.048, 9.944, 5.666], [7.467, 2.858, 7.582], [10.07, 6.844, 11.443], [5.502, 4.094, 10.643], [2.746, 10.283, 12.99], [4.41, 3.12, 7.579], [1.981, 0.748, 6.08], [1.909, 3.801, 11.22], [0.668, 1.311, 9.796], [5.546, 8.954, 8.823], [1.58, 3.165, 12.635], [7.337, 3.072, 5.974], [9.196, 7.953, 7.52], [1.437, 8.235, 7.444], [0.566, 10.47, 10.746], [7.487, 3.547, 19.903], [3.889, 8.255, 16.3], [2.219, 0.472, 23.304], [0.466, 6.871, 23.728], [7.061, 0.506, 19.058], [2.222, 9.719, 21.72], [5.6, 3.399, 17.588], [5.72, 9.726, 21.716], [9.218, 0.474, 23.302], [5.719, 7.199, 21.917], [8.993, 9.895, 19.504], [5.719, 0.476, 23.301], [7.467, 8.612, 20.073], [4.723, 0.235, 15.684], [5.719, 1.949, 21.911], [7.222, 5.964, 14.425], [7.47, 8.313, 22.2], [7.47, 4.431, 23.673], [5.719, 5.726, 23.305], [0.471, 3.059, 22.202], [3.97, 4.43, 23.677], [0.416, 3.152, 20.028], [7.569, 7.192, 17.718], [0.668, 2.075, 18.073], [9.174, 8.594, 17.953], [0.7, 5.695, 19.737], [1.634, 0.761, 19.113], [1.924, 3.608, 17.83], [0.469, 4.429, 23.673], [9.22, 7.194, 21.907], [0.362, 8.798, 19.984], [7.472, 6.873, 23.727], [5.881, 8.356, 18.038], [7.47, 3.063, 22.199], [2.219, 7.192, 21.914], [5.591, 6.601, 13.683], [3.968, 8.311, 22.204], [9.339, 4.469, 19.655], [7.47, 9.681, 23.675], [0.468, 9.678, 23.671], [6.15, 5.978, 18.547], [2.219, 1.942, 21.913], [4.048, 8.505, 20.142], [3.802, 5.612, 19.316], [3.967, 6.872, 23.732], [5.564, 4.297, 19.459], [9.22, 1.945, 21.913], [8.892, 6.253, 18.992], [9.488, 3.686, 17.659], [2.286, 4.361, 19.59], [3.969, 3.062, 22.202], [4.281, 7.047, 17.95], [3.959, 3.184, 20.104], [2.335, 9.509, 19.529], [2.219, 5.722, 23.306], [5.719, 4.477, 21.718], [3.968, 1.622, 23.728], [3.97, 9.68, 23.677], [8.391, 9.279, 14.989], [7.468, 1.623, 23.726], [9.217, 9.722, 21.717], [8.298, 5.661, 16.385], [5.714, 9.635, 19.528], [9.22, 4.472, 21.716], [0.469, 1.62, 23.731], [3.845, 3.329, 15.403], [0.288, 7.201, 18.504], [4.008, 10.147, 18.247], [9.219, 5.725, 23.3], [7.261, 7.847, 15.834], [0.47, 8.308, 22.199], [2.221, 4.471, 21.721], [8.924, 7.498, 13.848], [7.555, 1.884, 17.426], [2.146, 10.121, 16.48], [10.36, 5.865, 13.401], [3.152, 4.868, 11.458], [7.575, 0.57, 15.738], [2.892, 8.781, 13.495], [7.395, 9.689, 13.342], [9.417, 1.037, 18.422], [7.56, 3.498, 11.369], [8.241, 4.96, 12.978], [1.862, 3.487, 14.724], [0.29, 6.04, 16.915], [5.999, 0.698, 14.039], [6.34, 4.302, 15.256], [4.652, 2.012, 11.278], [8.606, 8.558, 11.756], [6.367, 2.192, 12.537], [2.226, 7.809, 18.358], [3.616, 6.98, 14.422]]}, "structure_after_r2SCAN": {"cell_angstrom": [10.5, 10.5, 29.0], "elements": "O O O O Si O O Si O Si O Si O O O O O Si Si O O Si Si Si O Si O O O Si O O O Si Si O O O Si O Si O O Si O Si O O Si O O O O O Si O O O O O O Si O Si Si O O O Si O O Si O O Hf O O O O O Hf O Hf Hf O O O Hf Hf O Hf Hf O O Hf Hf O O O O O O O O O Hf O O Hf Hf O O O O O O O Hf O O O Hf Hf Hf O Hf Hf O O O Hf O O O Hf O O O Hf O Hf O Hf O O Y O Y O O O O O Y O Lu O Lu O Lu Lu O O Y", "tags": "11101010110011101010101001111111010100000111000000000001100111001111000111221212221211212222211111112212122121221211212111211122221221122111212211111111111111111111", "positions_angstrom": [[1.74, 5.336, 14.107], [7.803, 8.056, 9.862], [9.992, 3.892, 14.85], [5.884, 2.443, 5.54], [3.617, 9.553, 16.356], [0.564, 1.267, 5.455], [10.201, 9.484, 15.019], [8.22, 1.629, 8.34], [9.073, 5.901, 9.149], [4.294, 5.152, 10.353], [4.979, 0.571, 7.305], [3.121, 4.092, 7.723], [4.167, 0.248, 12.708], [0.503, 9.151, 9.689], [9.831, 10.248, 11.658], [8.508, 2.124, 5.3], [4.244, 5.335, 16.219], [9.2, 8.319, 5.917], [1.549, 8.142, 9.016], [8.0, 7.351, 5.311], [5.4, 0.878, 9.836], [5.835, 0.018, 8.558], [4.878, 3.817, 15.873], [1.862, 1.843, 8.817], [3.276, 1.653, 5.671], [4.437, 7.807, 9.086], [8.356, 2.122, 9.853], [3.404, 4.957, 9.021], [0.5, 4.5, 10.683], [9.501, 4.512, 16.225], [0.536, 1.406, 15.825], [1.168, 6.603, 9.341], [7.012, 6.582, 7.588], [10.403, 5.958, 10.076], [3.934, 6.487, 6.21], [3.033, 8.446, 9.585], [9.583, 1.3, 7.537], [5.411, 6.386, 5.515], [4.66, 1.943, 6.49], [0.157, 7.94, 5.268], [6.974, 6.236, 5.987], [2.034, 10.428, 11.374], [2.671, 2.63, 10.133], [0.955, -0.047, 15.19], [1.915, 0.639, 7.726], [9.534, 1.0, 5.933], [1.792, 3.168, 7.855], [2.84, 7.321, 5.35], [8.152, 7.243, 8.548], [7.395, 0.229, 8.152], [2.162, 9.77, 5.464], [4.149, 7.168, 7.651], [7.429, 4.682, 5.669], [3.195, 5.057, 6.435], [1.643, 8.293, 5.848], [1.8, 0.38, 13.891], [4.873, 6.668, 10.194], [9.048, 9.944, 5.666], [7.467, 2.858, 7.582], [10.076, 6.816, 11.413], [5.384, 4.004, 10.662], [2.708, 10.032, 12.796], [4.41, 3.12, 7.579], [1.981, 0.748, 6.08], [1.901, 3.771, 11.189], [0.643, 1.318, 9.766], [5.515, 8.963, 8.848], [1.631, 2.973, 12.532], [7.337, 3.072, 5.974], [9.196, 7.953, 7.52], [1.437, 8.235, 7.444], [0.558, 10.456, 10.669], [7.292, 3.157, 19.617], [3.704, 7.936, 16.031], [2.016, 0.07, 23.012], [0.264, 6.468, 23.436], [6.896, 0.115, 18.867], [2.019, 9.317, 21.427], [5.446, 3.082, 17.322], [5.517, 9.324, 21.424], [9.015, 0.071, 23.01], [5.516, 6.797, 21.625], [8.789, 9.506, 19.226], [5.516, 0.074, 23.008], [7.268, 8.19, 19.774], [4.615, -0.068, 15.527], [5.516, 1.547, 21.618], [7.062, 5.739, 14.217], [7.267, 7.911, 21.908], [7.267, 4.028, 23.381], [5.516, 5.323, 23.012], [0.268, 2.656, 21.91], [3.768, 4.028, 23.384], [0.223, 2.773, 19.75], [7.359, 6.835, 17.515], [0.481, 1.685, 17.823], [8.981, 8.245, 17.638], [0.511, 5.314, 19.454], [1.456, 0.397, 18.881], [1.713, 3.245, 17.53], [0.266, 4.026, 23.381], [9.017, 6.792, 21.615], [0.158, 8.41, 19.704], [7.269, 6.471, 23.434], [5.669, 8.001, 17.767], [7.267, 2.66, 21.907], [2.016, 6.789, 21.621], [5.442, 6.318, 13.434], [3.765, 7.909, 21.911], [9.153, 4.112, 19.373], [7.267, 9.278, 23.382], [0.265, 9.276, 23.378], [5.948, 5.638, 18.352], [2.016, 1.539, 21.62], [3.843, 8.106, 19.861], [3.59, 5.229, 19.012], [3.764, 6.469, 23.44], [5.359, 3.943, 19.182], [9.018, 1.542, 21.62], [8.708, 5.91, 18.78], [9.278, 3.313, 17.411], [2.093, 3.981, 19.292], [3.766, 2.66, 21.909], [4.068, 6.702, 17.662], [3.754, 2.804, 19.819], [2.137, 9.129, 19.24], [2.016, 5.32, 23.013], [5.516, 4.075, 21.426], [3.766, 1.219, 23.436], [3.768, 9.278, 23.385], [8.268, 8.949, 14.923], [7.265, 1.221, 23.433], [9.014, 9.32, 21.424], [8.09, 5.318, 16.197], [5.511, 9.258, 19.253], [9.017, 4.069, 21.423], [0.266, 1.218, 23.439], [3.725, 2.982, 15.162], [0.093, 6.822, 18.218], [3.828, 9.783, 18.024], [9.016, 5.322, 23.007], [7.036, 7.505, 15.644], [0.267, 7.906, 21.907], [2.019, 4.068, 21.428], [8.806, 7.246, 13.775], [7.381, 1.577, 17.288], [1.999, 9.83, 16.282], [10.223, 5.636, 13.255], [3.084, 4.902, 11.472], [7.464, 0.255, 15.66], [2.73, 8.49, 13.195], [7.364, 9.471, 13.263], [9.244, 0.67, 18.219], [7.42, 3.339, 11.306], [8.148, 4.794, 12.804], [1.697, 3.221, 14.628], [0.083, 5.644, 16.665], [5.964, 0.468, 13.925], [6.203, 4.018, 14.989], [4.507, 1.87, 11.305], [8.661, 8.515, 11.698], [6.25, 2.028, 12.514], [2.021, 7.44, 18.067], [3.441, 6.688, 14.089]]}, "run_times": ["melt and quench of 2 cells with the learned potential PET-MAD, 64 runs (164 atoms): 2,047 to 5,212 s each on 4 vCPUs (AMD EPYC, Intel Xeon).", "r²SCAN relaxation, 128 runs (164 atoms): 135 to 1,045 s each on 16 vCPUs (AMD EPYC, Intel Xeon).", "HSE06 single point, 4 runs (164 atoms): 810 to 1,024 s each on 16 vCPUs (Intel Xeon)."]}